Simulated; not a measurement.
{"formula": "C15H12Cl2N2O3", "space_group": "Cc", "property": "refractive index and optical absorption", "method": {"name": "r²SCAN+rVV10 by independent particles, moved to HSE06's gap, without excitons, local fields, phonons or spin–orbit coupling", "program": "dft", "known_error": "In our tests on three crystals of molecules or rare-gas atoms the refractive index was 6 to 9% too high, partly because their relaxed cells are denser than the measured ones."}, "notes": ["Local fields, which are strong in a molecule or a molecular ion, would lower the index most along its bonds, and can halve the birefringence, though they hardly changed a carbonate's.", "The onsets rest on HSE06's gap, which is too narrow in such crystals, and leave out excitons, which lower a real edge and so take back much of that error, or reverse it. In our two tests, that gap lay 0.3 and 0.4 eV above the measured edge of absorption.", "Coordinates of k are in the reciprocal axes of the conventional cell.", "The remaining notes are on the crystal's structure and ground state.", "In a crystal of molecules, the gap in r²SCAN+rVV10 was typically 35 to 45% narrower than by G₀W₀ in our tests."], "structure": {"cell": {"a": 10.325, "b": 12.654, "c": 10.682, "beta": 95.04}, "sites": [["C", "4a", 0, 0.0188, 0], ["C", "4a", 0.0087, 0.1034, 0.0829], ["C", "4a", 0.0272, 0.276, 0.2469], ["C", "4a", 0.1482, 0.3612, 0.7936], ["C", "4a", 0.1585, 0.2713, 0.7212], ["C", "4a", 0.1912, 0.3575, 0.9208], ["C", "4a", 0.2117, 0.1773, 0.7721], ["C", "4a", 0.2451, 0.2667, 0.9749], ["C", "4a", 0.2553, 0.1758, 0.9016], ["C", "4a", 0.3049, 0.0795, 0.9609], ["C", "4a", 0.3581, 0.1812, 0.3642], ["C", "4a", 0.3989, 0.3697, 0.339], ["C", "4a", 0.4047, 0.2828, 0.4203], ["C", "4a", 0.444, 0.4682, 0.3779], ["C", "4a", 0.4593, 0.298, 0.545], ["H", "4a", 0.0217, 0.3538, 0.2897], ["H", "4a", 0.0388, 0.057, 0.5321], ["H", "4a", 0.0573, 0.0929, 0.1758], ["H", "4a", 0.1285, 0.2527, 0.2431], ["H", "4a", 0.1044, 0.4321, 0.7521], ["H", "4a", 0.2552, 0.0333, 0.7557], ["H", "4a", 0.2773, 0.2629, 0.074], ["H", "4a", 0.3322, 0.0799, 0.062], ["H", "4a", 0.3579, 0.3574, 0.2433], ["H", "4a", 0.3734, 0.104, 0.5369], ["H", "4a", 0.4347, 0.4659, 0.8133], ["H", "4a", 0.4763, 0.2814, 0.8014], ["O", "4a", 0.2189, 0.0925, 0.6986], ["O", "4a", 0.3262, 0.1719, 0.2507], ["O", "4a", 0.4637, 0.2135, 0.6232], ["N", "4a", 0.3111, 0.0037, 0.3917], ["N", "4a", 0.3514, 0.0961, 0.4426], ["Cl", "4a", 0.0985, 0.2722, 0.5649], ["Cl", "4a", 0.1703, 0.4686, 0.0124]], "relaxed_in": "r²SCAN+rVV10", "starting_structure": "a measured one from the Crystallography Open Database"}, "values": {"refractive_index_at_long_wavelengths": 1.88, "electronic_permittivity": 3.53, "refractive_index_at_589_nm": 1.98, "refractive_index_at_589_nm_by_polarisation": {"at 16° from a": 1.61, "at 21° from c": 2.0, "along b": 2.27}, "birefringence_at_long_wavelengths": 0.529, "birefringence_at_589_nm": 0.668, "abbe_number": 9.5, "onset_of_direct_absorption_at_1_per_μm_eV": 3.29, "onset_above_band_gap_eV": 0.01, "onset_of_direct_absorption_at_10_per_μm_eV": 3.31, "direct_absorption_at_589_nm_per_μm": 0, "efficiency_of_an_ideal_solar_cell_0.5_μm_thick_by_direct_absorption_percent": 2.3}, "ground_state": {"method": "r²SCAN+rVV10", "program": "dft", "energy_above_hull_meV_per_atom": 321, "magnetic_order": "none"}, "notes_on_the_results": {"notes": ["Every transition is moved up by 0.74 eV, which makes the least direct gap 3.29 eV, as in HSE06. That is also its band gap, to within 0.02 eV.", "The transition across r²SCAN+rVV10's least direct gap, at the zone-boundary point k = (0, 1, 0), is allowed: its Kane energy 2|p|²/m is 1.12 eV, as a mean over polarisations. That is summed over the 2 transitions within about 0.03 eV of the lowest. Another strong transition lies only 0.07 eV higher, and isn't counted.", "Some polarisation reaches 1 per μm at 3.29 eV, and at 3.52 eV all of them do, a spread of 0.23 eV. The first polarisation lies along b and the last at 40° from c, 90° apart.", "Up to 10 eV, the mean ε₂, smoothed by 0.1 eV, has 6 peaks, of which the lowest in energy and the most prominent are 3.6 at 3.5 eV, 3.2 at 4.1 eV, 3.3 at 5.6 eV and 2.4 at 6.5 eV.", "The remaining notes are on the crystal's structure and ground state.", "Its volume ends 7% smaller than in the measured structure from which it began. The calculation leaves out thermal and zero-point expansion."]}, "run_times": {"this_property": ["HSE06 single point with band energies (68 atoms, 18 k-points, bands at 5 k-points): 75 s on 32 vCPUs (Intel Xeon).", "r²SCAN+rVV10 single point with independent-particle optics (68 atoms, 30 k-points, 281 bands, k·p interpolation between the k-points): 43 s on 16 vCPUs (AMD EPYC).", "r²SCAN+rVV10 single point with independent-particle optics (68 atoms, 30 k-points, 1 k-point for the optics, 96 empty bands): 34 s on 16 vCPUs (AMD EPYC).", "Together these used 61 vCPU-minutes."]}}